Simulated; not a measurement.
{"formula": "Tl3Tb2HoTe6", "space_group": "C2/m", "property": "refractive index and optical absorption", "method": {"name": "r²SCAN+rVV10 by independent particles, moved to HSE06's gap, without excitons, local fields, phonons or spin–orbit coupling", "program": "our DFT code", "known_error": "We have no test with 4f electrons held in the core, and in our tests on 54 other crystals with direct gaps over 1.2 eV, it missed the refractive index measured below the gap by 3% on average."}, "notes": ["The onsets share the error of HSE06's gap. In our tests on six semiconductors with 4f electrons in the core, HSE06's gap was narrower than the measured one, mostly an edge of absorption, by 0.35 eV on average and by up to 0.6.", "Coordinates of k are in the reciprocal axes of the conventional cell.", "The remaining notes are on the crystal's structure and ground state.", "Tb and Ho are calculated as trivalent, with their 4f electrons held in the core, so those moments and levels are left out. Their PAW files are pslibrary's, regenerated with an added f projector that was set by agreement with VASP.", "Without spin–orbit coupling, a narrow gap in r²SCAN+rVV10 of a compound of Sb, Te, Hg or Tl can be too wide as well as too narrow.", "With spin–orbit coupling a gap in r²SCAN+rVV10 is usually too narrow, so it needn't be nearer the real one than the gap without.", "The ground state's values with spin–orbit coupling are our DFT code's without it, plus the changes that VASP finds in r²SCAN, since our DFT code can't add it with our PAW files that hold 4f electrons in the core."], "caution": "Some of these results are doubtful; see the notes after them.", "structure": {"cell": {"a": 7.63, "b": 13.216, "c": 8.48, "beta": 107.45}, "sites": [["Tl", "2a", 0, 0, 0], ["Tl", "4g", 0, 0.3325, 0], ["Tb", "4h", 0, 0.1666, 0.5], ["Ho", "2d", 0, 0.5, 0.5], ["Te", "4i", 0.2409, 0, 0.7161], ["Te", "8j", 0.2374, 0.3344, 0.7154]], "relaxed_in": "r²SCAN+rVV10", "starting_structure": "a calculated one from the Alexandria database"}, "values": {"refractive_index_at_long_wavelengths": 3.01, "electronic_permittivity": 9.08, "refractive_index_at_589_nm": 3.52, "refractive_index_at_589_nm_by_polarisation": {"along b": 3.5, "along a": 3.5, "perpendicular to the ab plane": 3.56}, "birefringence_at_long_wavelengths": 0.069, "birefringence_at_589_nm": 0.067, "abbe_number": null, "onset_of_direct_absorption_at_1_per_μm_eV": 2.33, "onset_above_band_gap_eV": 1.38, "onset_of_direct_absorption_at_10_per_μm_eV": 2.82, "direct_absorption_at_589_nm_per_μm": 0.09, "efficiency_of_an_ideal_solar_cell_0.5_μm_thick_by_direct_absorption_percent": 5.2}, "ground_state": {"method": "r²SCAN+rVV10", "program": "our DFT code", "energy_above_hull_meV_per_atom": 0, "magnetic_order_without_4f_moments": "none"}, "notes_on_the_results": {"notes": ["Every transition is moved up by 0.22 eV, which makes the least direct gap 1.61 eV, as in HSE06. The band gap in HSE06 is 0.94 eV, and without phonons nothing is absorbed between the two.", "The transition across r²SCAN+rVV10's least direct gap, at a point near k = (0, 0.1, 0.5), is forbidden or nearly so: its Kane energy 2|p|²/m is under 0.01 eV. The first transition at that point whose mean Kane energy is 1 eV or more lies 1.24 eV higher.", "Direct absorption that is under 1 per μm, but can still matter in a thick piece, begins at the least direct gap of 1.61 eV.", "The polarisations' onsets lie close together: their spread, from where one reaches 1 per μm to where all do, is 0.03 eV.", "Up to 9 eV, the mean ε₂, smoothed by 0.1 eV, has peaks of 15 at 3.1 eV, 20 at 4.2 eV and 3.3 at 7.6 eV.", "Light of 589 nm lies above the direct gap, so the index there is the real part of a complex one, which we haven't tested and which can change fast with the wavelength. The mean index rises by 0.5613 from 656 to 486 nm, for an Abbe number of 4.5, which doesn't count, since the crystal absorbs at or near those wavelengths.", "Sunlight (AM1.5G) offers 51.3 mA/cm² above the band gap of 0.94 eV, of which a film 500 nm thick on a mirror, with no reflection at its front, absorbs 9.3 by direct transitions. With only the radiative loss of a perfect absorber with that gap, a film's efficiency would be 5.2%. With so indirect a gap a real film also absorbs with a phonon's help, as silicon does, and could be far more efficient.", "If p, d or f levels of Tl and Te form a band edge, spin–orbit coupling mixes them, which can brighten a weak or forbidden transition, though not one that parity forbids. The 4f electrons of Tb and Ho are held in the core, so every transition from or to them is missing, and the real crystal can absorb light below these onsets.", "Spin–orbit coupling, which is left out, narrows the least direct gap by an estimated 0.25 eV, and may move the onsets by as much. The absorption at 589 nm could then be much stronger.", "The remaining notes are on the crystal's structure and ground state.", "The ground state's band edges weren't searched for again with spin–orbit coupling, so its gap with that may be too wide."]}, "run_times": {"this_property": ["Our DFT code, HSE06 single point with band energies (12 atoms, 36 k-points, bands at 6 k-points): 7.3 min on 16 vCPUs (Intel Xeon).", "Our DFT code, r²SCAN+rVV10 single point with independent-particle optics (12 atoms, 100 k-points, 169 bands, k·p interpolation between the k-points): 1.7 min on 16 vCPUs (Intel Xeon).", "Our DFT code, r²SCAN+rVV10 single point with independent-particle optics (12 atoms, 100 k-points, 1 k-point for the optics, 36 empty bands): 40 s on 16 vCPUs (Intel Xeon).", "Together these used 2.6 vCPU-hours."]}}